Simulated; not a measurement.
{"formula": "MoCo2Rh", "space_group": "Cmcm", "property": "plasma frequency and Fermi velocity", "method": {"name": "r²SCAN", "program": "The DFT code and BoltzTraP2 26.3.1", "known_error": "In our tests on 28 metals, its plasma frequencies missed the measured ones by 13% in the median and were mostly too high, most of all in the magnets Fe and FeSn, at 1.7 and 2.6 times the measured."}, "notes": ["BoltzTraP2 interpolated the bands from 3200 irreducible k-points. The sums over the Fermi surface are at 300 K, without spin–orbit coupling. The plasma frequency is Drude's, unscreened. All electrons are taken to have one mean free path λ, which isn't calculated. Correlations that make electrons heavier are left out.", "These are the figures of the magnetic order that is given, and can change much with that order.", "The remaining notes are on the crystal's structure and ground state.", "r²SCAN puts the magnetic metals Cr, Fe and Co too low in energy beside many of their compounds, so one that has been made can seem unstable, most of all where that element is among its competing phases.", "r²SCAN can give a metal moments that are too large, or that the real one lacks, and can choose the wrong order."], "structure": {"cell": {"a": 5.316, "b": 8.939, "c": 4.206}, "sites": [["Mo", "4c", 0, 0.1626, 0.25], ["Co", "8g", 0.2438, 0.9213, 0.25], ["Rh", "4c", 0, 0.6619, 0.25]], "relaxed_in": "r²SCAN", "starting_structure": "a calculated one from the Open Quantum Materials Database"}, "values": {"plasma_frequency_eV": 3.02, "rms_fermi_velocity_1e5_m_per_s": 2.91, "resistivity_times_mean_free_path_1e-16_ohm_m2": 17.6, "lowest_plasma_frequency_eV": 2.84, "highest_plasma_frequency_eV": 3.25, "resistivity_times_mean_free_path_along_best_axis_1e-16_ohm_m2": 16.1, "resistivity_times_mean_free_path_along_worst_axis_1e-16_ohm_m2": 20.0}, "ground_state": {"method": "r²SCAN", "program": "dft", "energy_above_hull_meV_per_atom": 70, "magnetic_order": "antiferromagnetic"}, "notes_on_the_results": {"notes": ["The plasma frequency is 3.25 eV along a, 2.95 along c and 2.84 along b, with a root mean square of 3.02. On their own k-mesh, these sums have 0.51 states per eV and atom at the Fermi level.", "The resistivity times λ is 16.1 × 10⁻¹⁶ Ω m² along a, 17.1 along c and 20.0 along b, with a harmonic mean of 17.6."]}, "run_times": {"this_property": ["r²SCAN single point with band energies, 22 runs (16 atoms, 448 k-points, spin-polarised): from 30 s (bands at 80 k-points) to 81 s (bands at 320 k-points) on 16 vCPUs (AMD EPYC), summing to 22 min.", "BoltzTraP2, band interpolation and Boltzmann transport, 4 runs (16 atoms): from 5 s (22 bands, 80 irreducible k-points) to 13 s (24 bands, 1,215 irreducible k-points) on 4 vCPUs (AMD EPYC), summing to 29 s.", "BoltzTraP2, band interpolation and Boltzmann transport (16 atoms, 24 bands, 3,200 irreducible k-points): 61 s on 32 vCPUs (AMD EPYC).", "Together these used 6.5 vCPU-hours."]}}